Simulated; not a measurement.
{"formula": "C17H15BF2N2O2", "space_group": "P-1", "property": "orbital make-up of the electronic states", "method": {"name": "r²SCAN+rVV10, with Löwdin's projections of the states", "program": "our DFT code", "known_error": "In our tests on 61 crystals, our DFT code and VASP agreed within 0.05 eV on a centre and 1 point on a share nine times in ten, but another choice of orbitals often changes a share by 10 to 60% of itself, and typically moves a centre by 0.1 eV, or by 0.3 for an early metal's d and 0.7 for a metal's p."}, "notes": ["Our DFT code projects the states on free atoms' orbitals, made orthogonal by Löwdin's method, and our own script averages over energy, so counts and shares are approximate.", "A shell's centre is the mean energy of the middle 80% of its filled states, over all its element's atoms, and its marks are the means around their 10% and 90% points. Its count includes its share of the bonds, so a formally empty shell has one too.", "Energies are from the valence-band top, and states are counted down to −12 eV. A shell may have gaps between its marks, so its centre is a mean and needn't be a level. Weight in a distant band can pull a mark far out, and the centre too.", "The shares of the highest filled and the lowest empty state are means over any states that are degenerate with them. Those within 0.3 eV can differ, since a flatter band nearby can outweigh that state.", "The rest of the states lies in shells that aren't named, such as most elements' outer s, or in no orbital, as between the atoms."], "caution": "Some of these results are doubtful; see the notes after them.", "structure": {"cell": {"a": 7.35, "b": 10.014, "c": 10.939, "alpha": 113.15, "beta": 98.8, "gamma": 91.87}, "sites": [["C", "2i", 0.062, 0.3293, 0.3666], ["C", "2i", 0.0728, 0.2618, 0.4566], ["C", "2i", 0.0813, 0.2503, 0.233], ["C", "2i", 0.1041, 0.1156, 0.4137], ["C", "2i", 0.1129, 0.1049, 0.1901], ["C", "2i", 0.1256, 0.0367, 0.2804], ["C", "2i", 0.1601, 0.8841, 0.2343], ["C", "2i", 0.2437, 0.5698, 0.992], ["C", "2i", 0.2736, 0.4268, 0.9773], ["C", "2i", 0.3048, 0.3256, 0.8574], ["C", "2i", 0.3134, 0.1121, 0.9197], ["C", "2i", 0.3309, 0.1756, 0.8272], ["C", "2i", 0.3306, 0.9666, 0.8862], ["C", "2i", 0.3705, 0.0855, 0.7005], ["C", "2i", 0.3709, 0.8788, 0.7595], ["C", "2i", 0.3906, 0.9387, 0.6657], ["C", "2i", 0.426, 0.6429, 0.611], ["H", "2i", 0.0373, 0.443, 0.3984], ["H", "2i", 0.0549, 0.3218, 0.5601], ["H", "2i", 0.068, 0.3024, 0.1626], ["H", "2i", 0.1112, 0.062, 0.4827], ["H", "2i", 0.1252, 0.0413, 0.0864], ["H", "2i", 0.2434, 0.6015, 0.9076], ["H", "2i", 0.2716, 0.4, 0.0641], ["H", "2i", 0.2848, 0.1785, 0.0186], ["H", "2i", 0.3103, 0.3611, 0.7758], ["H", "2i", 0.314, 0.9162, 0.9557], ["H", "2i", 0.3122, 0.6327, 0.5298], ["H", "2i", 0.3875, 0.1333, 0.6291], ["H", "2i", 0.4189, 0.8722, 0.5666], ["H", "2i", 0.4408, 0.5382, 0.6177], ["H", "2i", 0.4455, 0.3178, 0.4083], ["B", "2i", 0.2122, 0.6673, 0.2483], ["O", "2i", 0.1733, 0.8201, 0.3202], ["O", "2i", 0.3887, 0.7386, 0.739], ["N", "2i", 0.1807, 0.8071, 0.1098], ["N", "2i", 0.2135, 0.6706, 0.1048], ["F", "2i", 0.0734, 0.5683, 0.2442], ["F", "2i", 0.3818, 0.6401, 0.3035]], "relaxed_in": "r²SCAN+rVV10", "starting_structure": "a measured one from the Crystallography Open Database"}, "values": {"filled_shells": {"C 2p": {"electrons_per_atom": 2.8, "centre_eV": -5.23, "lower_mark_eV": -9.6, "upper_mark_eV": -1.5}, "H 1s": {"electrons_per_atom": 0.7, "centre_eV": -6.08, "lower_mark_eV": -10.0, "upper_mark_eV": -3.4}, "B 2p": {"electrons_per_atom": 1.0, "centre_eV": -7.69, "lower_mark_eV": -10.6, "upper_mark_eV": -4.0}, "O 2p": {"electrons_per_atom": 4.3, "centre_eV": -5.05, "lower_mark_eV": -9.0, "upper_mark_eV": -1.9}, "N 2p": {"electrons_per_atom": 3.3, "centre_eV": -5.14, "lower_mark_eV": -10.1, "upper_mark_eV": -1.3}, "F 2p": {"electrons_per_atom": 5.5, "centre_eV": -5.45, "lower_mark_eV": -8.0, "upper_mark_eV": -3.7}}, "shares_within_0.3_eV_of_the_valence_band_top_percent": {"C 2p": 64, "N 2p": 20, "O 2p": 12, "H 1s": 1, "F 2p": 1, "the rest": 1}, "shares_within_0.3_eV_of_the_conduction_band_bottom_percent": {"C 2p": 81, "N 2p": 10, "O 2p": 4, "B 2p": 1, "F 2p": 1, "the rest": 2}, "shares_of_the_highest_filled_state_percent": {"C 2p": 67, "O 2p": 15, "N 2p": 15, "H 1s": 2, "the rest": 1}, "shares_of_the_lowest_empty_state_percent": {"C 2p": 79, "N 2p": 14, "O 2p": 3, "F 2p": 1, "B 2p": 1, "the rest": 2}}, "ground_state": {"method": "r²SCAN+rVV10", "program": "our DFT code", "energy_above_hull_meV_per_atom": 236, "magnetic_order": "none"}, "notes_on_the_results": {"notes": ["What a shell has below the lowest energy that is counted, as in the 2s bands of N, O and F, is left out, so its count can be short. That limit may run through a band here, so the marks and centres of H 1s, B 2p and N 2p may depend on it.", "The remaining notes are on the crystal's structure and ground state.", "Its volume ends 8% smaller than in the measured structure from which it began. The calculation leaves out thermal and zero-point expansion.", "In our tests on crystals of molecules, so narrow a gap in r²SCAN+rVV10 was typically 25 to 40% narrower than HSE06's, which may itself be too narrow."]}, "run_times": {"this_property": ["Our DFT code, r²SCAN+rVV10 single point with density of states (78 atoms, 36 k-points, 288-point k-mesh for the density of states): 4.5 min on 16 vCPUs (Intel Xeon)."]}}